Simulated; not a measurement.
{"formula": "PuCoC2", "space_group": "Amm2", "property": "magnetic ground state among collinear orders", "method": {"name": "r²SCAN", "program": "dft", "known_error": "On compounds of Ce, Yb and the actinides in our tests, it told rightly whether a magnet has a net moment or is an antiferromagnet in 29 of 41, and gave moments to 30 of 43 that have no magnetic order."}, "notes": ["The moments are spins alone, and a site's is that within a sphere whose radius is about 0.4 of its atom's shortest bond.", "The values with spin–orbit coupling rest on a further run, with no atom moved and the spins started along c. All the others leave it out.", "The crystal lies 6 meV per atom above another structure of this formula, one built by analogy with a form of CeCoC₂, in space group Cc.", "A real form can lie above another if it is made at high pressure or temperature. DFT can also misrank two forms, as r²SCAN puts rutile above anatase, and hcp Co above bcc.", "r²SCAN puts the magnetic metals Cr, Fe and Co too low in energy beside many of their compounds, so one that has been made can seem unstable, most of all where that element is among its competing phases.", "A partly filled 5f shell has several states in r²SCAN, and a calculation can end in one that is up to 0.1 eV per atom above the lowest, with another gap and another ranking of the magnetic orders. In our tests, r²SCAN's volumes for metals with moments on plutonium ran from 6% too small to 10% too large.", "The moments on plutonium are the spins alone, without the orbital moment, which opposes the spin and is usually as large or larger. The real moments on plutonium, and their order, may be quite different, and in many such metals they vanish. With five 5f electrons plutonium's real moment is about 1 μB at most, and with six it is zero, so a larger spin here doesn't mean a larger real moment.", "The fillings of the 5f orbitals in these states weren't compared, so some of the difference between them may not be a coupling of the spins.", "DFT can miss strong correlation in the 5f bands of plutonium, so the real states at the Fermi level may be quite different.", "r²SCAN can give a metal moments that are too large, or that the real one lacks, and can choose the wrong order."], "caution": "Some of these results are doubtful; see the notes after them.", "values": {"magnetic_order": "antiferromagnetic", "kind_of_order_is_decided_in_this_method": true, "net_moment_μB_per_formula_unit": 0.0, "site_moments_μB": {"Pu": [4.48, -4.48]}, "with_spin_orbit": {"sizes_of_spin_moments_μB": {"Pu": 4.22}}, "without_it_on_the_same_k_points": {"sizes_of_spin_moments_μB": {"Pu": 4.48}}, "list_of_orders": [{"order": "the ground state's order (spins opposed in all of the Pu–Pu pairs at 3.69 Å, none at 3.73 Å and none at 4.54 Å)", "energy_meV_per_magnetic_atom": -40}, {"order": "spins opposed in none of the Pu–Pu pairs at 3.69 Å, half at 3.73 Å and all at 4.54 Å", "energy_meV_per_magnetic_atom": -6.6}, {"order": "parallel spins", "energy_meV_per_magnetic_atom": 0}, {"order": "spins opposed in none of the Pu–Pu pairs at 3.69 Å, half at 3.73 Å and none at 4.54 Å", "energy_meV_per_magnetic_atom": 13.9}]}, "structure": {"cell": {"a": 3.672, "b": 4.561, "c": 5.873}, "sites": [["Pu", "2a", 0, 0, 0], ["Co", "2b", 0.5, 0, 0.3854], ["C", "4e", 0.5, 0.1534, 0.6937]], "relaxed_in": "r²SCAN", "starting_structure": "a calculated one from the Materials Project"}, "ground_state": {"method": "r²SCAN", "program": "dft", "energy_above_hull_meV_per_atom": 6}, "notes_on_the_results": {"notes": ["By their coarse meshes of k-points, the list's energies can be several meV off.", "Spins are opposed in all of the Pu–Pu pairs at 3.67 Å and in none at 3.72 Å. The spins form alternating (100) layers, 3.7 Å apart.", "This is the lowest state found from nine collinear starts. The list's distances and energies, per Pu, are from rougher runs with fewer k-points, on the structure relaxed from parallel spins. With the two compared states relaxed and with the full k-points, this state lies 44 meV per Pu below parallel spins. The list leaves out further states, from +14.9 up.", "Spin–orbit coupling takes the ground state's density of states at the Fermi level from 0.32 to 0.70 per eV per atom. So large a change may come from a sharp peak, and is then unreliable."]}}